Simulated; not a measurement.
{"formula": "ScIn", "space_group": "Cmcm", "property": "Bader charges", "method": {"name": "r²SCAN, with Bader's analysis of the density", "program": "our DFT code", "known_error": "In our tests on over 100 crystals, our DFT code's and VASP's mean charges of an element differed by 0.01 e in the median, and by about 0.3 e at most, in perchlorates, where our DFT code's match a calculation with all the electrons."}, "notes": ["Sites are numbered by element in the order of the structure's list, and are given only where an element's atoms differ by 0.05 e or more.", "A Bader charge is not an oxidation state: in a salt it's usually smaller, and in an alloy it also counts how the atoms share the space.", "Our own script averages the atoms' charges, and gives any maximum of the density on a bond between two like atoms of a non-metal or metalloid to those atoms.", "Electrons between the atoms, as in an electride, count as an atom's unless the density has a maximum there."], "caution": "The crystal's structure or ground state is in some doubt; see the notes after the results.", "structure": {"cell": {"a": 8.824, "b": 7.321, "c": 5.745}, "sites": [["Sc", "8g", 0.1951, 0.3341, 0.25], ["In", "4a", 0, 0, 0], ["In", "4c", 0, 0.6497, 0.25]], "relaxed_in": "r²SCAN", "starting_structure": "a guess, made by putting other elements into a known structure and scaling its cell"}, "values": {"mean_charges_e": {"Sc": 1.33, "In": -1.33}, "charges_of_unlike_sites_e": {"In1": -1.15, "In2": -1.51}, "mean_basin_volumes_Å3": {"Sc": 14.4, "In": 31.9}}, "ground_state": {"method": "r²SCAN", "program": "our DFT code", "energy_above_hull_meV_per_atom": 119, "magnetic_order": "ferromagnetic"}, "notes_on_the_results": {"notes": ["The remaining notes are on the crystal's structure and ground state.", "The crystal lies 119 meV per atom above another structure of this formula, one from the Materials Project in space group P4/mmm.", "DFT often gives a metal weak moments that the real one lacks, so this one's may not be real."]}, "run_times": {"this_property": ["Our DFT code, r²SCAN single point with Bader charges (8 atoms, 504 k-points, spin-polarised): 40 s on 16 vCPUs (Intel Xeon)."]}}